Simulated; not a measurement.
{"formula": "NaOCN", "space_group": "R3m", "property": "Raman spectrum", "method": {"name": "harmonic modes at Γ, from force constants, Born charges and Raman tensors by perturbation theory in r²SCAN, with Placzek's formula for a powder's areas at 532 nm and 300 K, off resonance", "program": "The DFT code, with our own scripts for the modes, their symmetries and their areas", "known_error": "In our tests on 40 insulators, half of 110 measured Raman lines were met within 1.4%, and nine in ten within 7%; the line of largest area was the one that is measured strongest in 8 of 10 crystals (whose spectra we took from memory), and no efficiency was set against a measured one."}, "notes": ["Strongest means of largest area. Widths aren't calculated, and a narrow line may stand taller.", "Only a few kinds of bond are examined in naming a mode's motion, so it may also stretch others.", "Stability away from Γ wasn't calculated.", "The remaining notes are on the crystal's structure and ground state.", "A real form can lie above another if it is made at high pressure or temperature. DFT can also misrank two forms, as r²SCAN puts rutile above anatase, and hcp Co above bcc.", "The gap in r²SCAN is typically 20 to 30% too narrow, by our tests."], "caution": "The crystal's structure or ground state is in some doubt; see the notes after the results.", "structure": {"cell": {"a": 3.581, "c": 15.058}, "sites": [["Na", "3a", 0, 0, 0], ["C", "3a", 0, 0, 0.4961], ["O", "3a", 0, 0, 0.577], ["N", "3a", 0, 0, 0.4176]], "relaxed_in": "r²SCAN", "starting_structure": "a calculated one from the Materials Project"}, "values": {"lines_allowed_by_symmetry": 6, "strongest_line_cm-1": 123, "strongest_line_percent_of_area": 72, "strongest_line_efficiency_1e-9_per_cm_per_sr": 170, "total_efficiency_1e-9_per_cm_per_sr": 230, "lines": [{"frequency_cm-1": 123, "symmetry": "E", "area_percent_of_strongest": 100, "kinetic_energy_and_motion": "O 62%, N 27%; turns OCN groups"}, {"frequency_cm-1": 212, "symmetry": "E", "area_percent_of_strongest": 4, "kinetic_energy_and_motion": "Na 54%, N 35%"}, {"frequency_cm-1": 227, "symmetry": "A1", "area_percent_of_strongest": "<1", "kinetic_energy_and_motion": "Na 65%, O 15%"}, {"frequency_cm-1": 630, "symmetry": "E", "area_percent_of_strongest": 3, "kinetic_energy_and_motion": "C 69%, N 17%; bends OCN groups"}, {"frequency_cm-1": 1287, "symmetry": "A1", "area_percent_of_strongest": 28, "kinetic_energy_and_motion": "O 54%, N 44%; stretches C–O"}, {"frequency_cm-1": 2270, "symmetry": "A1", "area_percent_of_strongest": 5, "kinetic_energy_and_motion": "C 70%, N 23%; stretches C–N"}], "optical_modes_by_where_symmetry_allows_them": {"Raman and infrared": "3A1 + 3E"}, "mean_electronic_permittivity": 2.14}, "ground_state": {"method": "r²SCAN", "program": "dft", "energy_above_hull_meV_per_atom": 79, "magnetic_order": "none"}, "notes_on_the_results": {"notes": ["Polar modes are given at their transverse frequencies, with only the Raman area that is scattered within about 15 cm⁻¹ of those. Their longitudinal and oblique waves scatter at other frequencies, up to 2342 cm⁻¹, and are left out of the lines, the total and the shares.", "The remaining notes are on the crystal's structure and ground state.", "In a separate calculation of its elastic constants at 0 K, a strain lowered the structure's energy, so it came out mechanically unstable. These values are for it undistorted.", "The crystal lies 79 meV per atom above another structure of this formula, one from our own calculations in space group R-3c."]}, "run_times": {"this_property": ["r²SCAN DFPT Γ-point phonons, permittivity and Born charges with their ground state (4 atoms, 196 k-points, further k-points of its own for the field's response): 15 s on 4 vCPUs (Intel Xeon 6975P-C).", "r²SCAN DFPT Raman tensors and χ⁽²⁾ with their ground state (4 atoms, 5×5×5 k-mesh, 6×6×6 k-mesh for the density and further k-points of its own for the field's response): 8 s on 16 vCPUs (Intel Xeon).", "Together these used 3.1 vCPU-minutes."]}}